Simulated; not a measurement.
{"material": "amorphous Hf₀.₆Si₀.₄O₂ on GaSb", "family": "amorphous insulators on silicon, germanium and other cubic channels", "design": {"channel": "GaSb", "host": "Hf", "guest": "Si", "share": 0.4, "nitrogen": 0}, "what": "band alignment of amorphous Hf₀.₆Si₀.₄O₂ and GaSb(001), as the mean of 10 stacks", "method": "A stack is periodic, with two abrupt interfaces on GaSb(001), and has no native oxide, interlayer, hydrogen or fixed charge. Both of the channel's faces end in Ga. The insulator has just enough extra anions to take the electrons of the faces' cut bonds. The insulator was melted and quenched between the faces by the learned potential PET-MAD, with every mass set to 25 u, under restraints that keep the channel whole, its back bonds free of anions, the anions apart and the film unpolarised. Then r²SCAN relaxed it for up to about eight steps at one k-point, with the channel's inner planes held, and lined up the two sides by the potentials at their atoms. The insulator's edges are medians over 6 cells of the glass alone, which PET-MAD quenched and r²SCAN relaxed. They are from PBE0 with 1/ε∞ of exact exchange, in one snapshot of PET-MAD's zero-point and 300 K vibrations. The channel's edges are HSE06's at r²SCAN's lattice, with the valence edge raised as spin–orbit coupling raises r²SCAN's. The code is our DFT code, but for the channel's lattice and spin–orbit shift and the glass's ε∞, which are VASP's. The optical permittivity is from r²SCAN in VASP.", "check_against_measurements": {"summary": "This method failed its check, against internal photoemission from one group on 12 channels and photoemission from seven groups on silicon. Between channels, a change in the insulator's conduction edge over the channel's valence edge was 0.68 eV off (root mean square), where 0.5 was allowed and predicting no change gives 0.70. A change of insulator was 0.69 eV off for electrons, against 0.64, and 0.87 for holes, against 0.92. Without silica, both were about twice as far off as predicting no change. Against internal photoemission, the conduction edges of insulators other than silica lay 0.5 eV too low on silicon, on average, and 0.5 eV too high on germanium. Barriers for holes were 0.7 eV too high on average, and Al₂O₃'s and HfO₂'s on silicon 0.9 to 2.3 eV too high. Nine of the alloy channels weren't compared, SiGe among them. The channel's gap, which the barrier for electrons subtracts, is unchecked, as are the density, the permittivity and the bonds.", "properties": {}}, "caveats": ["The potential feels no long-range field, and it sets where the ions near the interface end up, and so the interface's dipole. Melting eight pairs again in r²SCAN moved their mean barriers by up to 0.7 eV, and the standard errors leave that out.", "A stack has a gap if r²SCAN gives it over 0.3 eV at its one k-point. The others are averaged in, and the mean is unsound if they are the majority.", "By our own rule, a cell is partly crystallised if its cations' strongest Bragg peak is over half a perfect crystal's. Glassy ones have 0.15 to 0.4 of it, and some lie between.", "The hybrid's gaps of these glasses can miss those of real films by about 2 eV either way. Silica's is 9.9 eV against a measured 8.9 (Afanas'ev and Stesmans, 2000)."], "percent_of_stacks_with_a_gap": 100.0, "channel_gap_ev": 0.516, "values": {"electron_barrier_ev": 2.947, "hole_barrier_ev": 3.909, "insulator_gap_ev": 7.372, "density_g_cm3": 5.675, "optical_permittivity": 3.046}, "standard_errors_of_sampling": {"electron_barrier_ev": 0.168, "hole_barrier_ev": 0.146, "insulator_gap_ev": 0.101, "density_g_cm3": 0.125, "optical_permittivity": 0.05}, "standard_deviation_between_stacks_ev": 0.451, "with_the_glass_edges_from": {"r2scan": {"electron_barrier_ev": 2.004, "hole_barrier_ev": 2.389}, "hse06": {"electron_barrier_ev": 2.363, "hole_barrier_ev": 3.167}, "dielectric_dependent_pbe0_at_rest": {"electron_barrier_ev": 2.997, "hole_barrier_ev": 4.084}}, "partly_crystallised_but_counted_with_the_rest": {"stacks": "0 of 10", "cells_of_the_glass": "0 of 6"}, "definitions": "The barrier for holes is the channel's valence edge less the insulator's, and that for electrons is the insulator's conduction edge less the channel's. By our own rule, the glass's valence edge passes over one filled level for every 20 anions, which in oxides usually puts it 0.2 to 0.7 eV under the highest, and with nitrogen can put it further. Its conduction edge passes over up to as many empty levels that are spread over fewer than ten atoms.", "run_times": ["r²SCAN and HSE06 on the channel's crystal in our DFT code (8 atoms): 64 s on 16 vCPUs (AMD EPYC).", "melt, quench and vibrations of the glass with PET-MAD, 6 runs (105 atoms): 1,187 to 1,259 s each on 4 vCPUs (Intel Xeon).", "r²SCAN relaxation of the glass in our DFT code, 6 runs (105 atoms): 178 to 429 s each on 16 vCPUs (AMD EPYC, Intel Xeon).", "levels of the glass in our DFT code, once with HSE06 and twice with dielectric-dependent PBE0, 6 runs (105 atoms): 356 to 573 s each on 16 vCPUs (AMD EPYC, Intel Xeon).", "melt and quench of the insulator on the channel with PET-MAD, 10 runs (259 atoms): 1,084 to 1,282 s each on 16 vCPUs (AMD EPYC).", "r²SCAN relaxation of the stack in our DFT code, 10 runs (259 atoms): 357 to 1,014 s each on 16 vCPUs (AMD EPYC, Intel Xeon)."]}